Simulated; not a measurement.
{"formula": "Sn4SeS3", "space_group": "Pm", "property": "band gap", "method": {"name": "HSE06, without phonons or spin–orbit coupling, but for the values that name the coupling", "program": "dft", "known_error": "In our tests on 150 semiconductors to which it gave 1 to 4 eV, HSE06 missed the measured gap by 0.3 eV on average, and was up to about 1 eV too narrow in ionic ones."}, "notes": ["HSE06's band edges were sought on its k-mesh, at points where the ground state's bands lie at or near their edges, and where its own levels pointed to a narrower gap. So a place that symmetry doesn't fix is usually taken from those bands, and is only rough.", "The change that spin–orbit coupling makes to the gap is from HSE06 made self-consistent with it.", "Coordinates of k are in the reciprocal axes of the conventional cell."], "values": {"band_gap_eV": 1.02, "gap_type": "indirect", "valence_top_at": "zone-boundary point k = (0.5, 0, 0)", "conduction_bottom_at": "near k = (0, 0.33, 0)", "least_direct_gap_eV": 1.44, "least_direct_gap_at": "near k = (0, 0.31, 0)", "band_gap_with_spin_orbit_eV": 1.0, "least_direct_gap_with_spin_orbit_eV": 1.4}, "measured": ["Measured on SnS0.75Se0.25 (alloy, orthorhombic, Pnma): smallest direct gap 1.2 eV (film, UV-Vis transmission)."], "structure": {"cell": {"a": 4.498, "b": 3.996, "c": 11.243, "beta": 90.02}, "sites": [["Sn", "1a", 0, 0, 0], ["Sn", "1a", 0.2268, 0, 0.5114], ["Sn", "1b", 0.4645, 0.5, 0.2675], ["Sn", "1b", 0.7296, 0.5, 0.7713], ["Se", "1a", 0.8785, 0, 0.2418], ["S", "1a", 0.3499, 0, 0.7413], ["S", "1b", 0.3758, 0.5, 0.0357], ["S", "1b", 0.8476, 0.5, 0.543]], "relaxed_in": "r²SCAN+rVV10", "starting_structure": "a calculated one from the Open Quantum Materials Database"}, "ground_state": {"method": "r²SCAN+rVV10", "program": "dft", "energy_above_hull_meV_per_atom": 4, "band_gap_eV": 0.86, "band_gap_with_spin_orbit_eV": 0.83, "magnetic_order": "none"}, "run_times": {"this_property": ["HSE06 single point with band energies, 2 runs (8 atoms): 14 s (18 k-points, bands at 3 k-points) and 38 s (72 k-points, bands at 8 k-points) on 16 vCPUs (AMD EPYC).", "HSE06+SOC single point with band energies (8 atoms, 18 k-points, bands at 3 k-points): 73 s on 16 vCPUs (AMD EPYC).", "Together these used 33 vCPU-minutes."]}}